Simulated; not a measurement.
{"formula": "C12H9ClN2O", "space_group": "P-1", "property": "spin–orbit splittings at the band edges", "method": {"name": "r²SCAN with spin–orbit coupling", "program": "dft", "known_error": "In our tests on 11 semiconductors with no atom heavier than tellurium, r²SCAN's split-off energies were typically 5% under the measured ones (in Carrier and Wei, arXiv:cond-mat/0403409), while its gaps are usually too narrow, and its spin splittings have had only one test against measurement (Sakano et al., arXiv:1205.3005)."}, "notes": ["The bands, and so the gap, were made self-consistent with spin–orbit coupling, with no atom moved.", "The crystal has an inversion, which with time reversal keeps every level twofold, so no band's spins are split.", "Coordinates of k are in the reciprocal axes of the conventional cell.", "The remaining notes are on the crystal's structure and ground state.", "In a crystal of molecules, the gap in r²SCAN+rVV10 was typically 35 to 45% narrower than by G₀W₀ in our tests."], "values": {"r²SCAN_gap_without_the_coupling_eV": 2.8, "r²SCAN_gap_with_the_coupling_eV": 2.8, "valence_top_at": "near k = (0.35, 0.21, −0.42)", "conduction_bottom_at": "zone-boundary point k = (0.5, 0.5, 0.5)", "valence_spin_splitting_meV": 0, "valence_spin_splitting_coefficient_α_eV_Å": 0, "conduction_spin_splitting_meV": 0, "conduction_spin_splitting_coefficient_α_eV_Å": 0}, "structure": {"cell": {"a": 6.093, "b": 7.926, "c": 10.606, "alpha": 89.84, "beta": 87.47, "gamma": 78.25}, "sites": [["C", "2i", -0.0085, 0.0343, 0.2442], ["C", "2i", 0.0603, 0.9313, 0.3471], ["C", "2i", 0.0869, 0.4426, 0.3127], ["C", "2i", 0.1047, 0.4648, 0.7412], ["C", "2i", 0.1028, 0.6356, 0.1018], ["C", "2i", 0.1097, 0.7427, 0.9857], ["C", "2i", 0.1511, 0.0762, 0.1573], ["C", "2i", 0.2943, 0.4475, 0.255], ["C", "2i", 0.2871, 0.8711, 0.3634], ["C", "2i", 0.3039, 0.5479, 0.1485], ["C", "2i", 0.3793, 0.0139, 0.1755], ["C", "2i", 0.4476, 0.9119, 0.2781], ["H", "2i", 0.0631, 0.101, 0.5853], ["H", "2i", 0.0719, 0.3665, 0.3965], ["H", "2i", 0.1846, 0.9159, 0.7682], ["H", "2i", 0.2252, 0.2092, -0.0021], ["H", "2i", 0.2702, 0.4663, 0.6991], ["H", "2i", 0.3759, 0.1373, 0.7093], ["H", "2i", 0.4471, 0.3722, 0.291], ["H", "2i", 0.4617, 0.5579, 0.1013], ["H", "2i", 0.5037, 0.0503, 0.1104], ["O", "2i", 0.2886, 0.7566, 0.9328], ["N", "2i", 0.0987, 0.3714, 0.8455], ["N", "2i", 0.0965, 0.1807, 0.0526], ["Cl", "2i", 0.3754, 0.7407, 0.4915]], "relaxed_in": "r²SCAN+rVV10", "starting_structure": "a measured one from the Crystallography Open Database"}, "ground_state": {"method": "r²SCAN+rVV10", "program": "dft", "energy_above_hull_meV_per_atom": 257, "magnetic_order": "none"}, "notes_on_the_results": {"notes": ["Without the coupling, neither edge is a threefold level that lies clear of the other bands, so no split-off energy is given.", "The remaining notes are on the crystal's structure and ground state.", "Its volume ends 8% smaller than in the measured structure from which it began. The calculation leaves out thermal and zero-point expansion."]}, "run_times": {"this_property": ["r²SCAN single point, 2 runs (50 atoms): 6 s (24 k-points) and 18 s (80 k-points) on 16 vCPUs (AMD EPYC).", "r²SCAN single point with band energies, 3 runs (50 atoms, 24 k-points): from 9 s (bands at 15 k-points) to 18 s (bands at 52 k-points) on 16 vCPUs (AMD EPYC), summing to 45 s.", "r²SCAN+SOC single point with band energies (50 atoms, 24 k-points, with a search for the band edges over many further k-points): 27 s on 16 vCPUs (AMD EPYC).", "Together these used 26 vCPU-minutes."]}}